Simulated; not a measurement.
{"material": "amorphous SiO₂/largely crystalline HfO₂ with an oxide layer of 75% Sn and 25% Li", "family": "dipole layers between amorphous silica and largely crystalline hafnia", "design": {"dopant": "Sn", "codopant": "Li", "share": 25}, "added_cations_1e14_per_cm2": {"Li": 1.81, "Sn": 5.44}, "method": "Learned potentials made this structure. NEP89 quenched the two films, and PET-MAD relaxed them, and then, with every mass set to 25 u, melted the middle of the stack at 5000 K, held it at 3200 K for 4.5 ps, cooled it to 1400 K in 9 ps and then to 100 K, and relaxed it. r²SCAN at 500 eV (PAW, Γ point, dipole correction) then relaxed it for up to 12 steps, towards 0.12 eV/Å. Atoms tagged 0 stayed where the potentials put them, and those tagged 2 moved as one body. The undoped stacks' and crystalline oxides' values were calculated beforehand in the DFT code, with the same PAW files. A threshold shift is the vacuum step of a blank, which is the same stack with a layer of HfO₂, less this stack's.", "check_against_measurements": "This method missed its check: for six elements, differences between mean shifts were 0.32 V off, where 0.25 was allowed and predicting no change gives 0.44. That supports a large change's direction, and not its size. The other quantities are unchecked. No measured shift was compared for Li. No measured shift was compared for Sn.", "limits": "There is no silicon channel, gate metal or fixed charge, and the layer was put at the interface by hand. The potentials have no explicit long-range electrostatics. PET-MAD's energies favour large dipoles more than r²SCAN's do, so it probably exaggerates differences between layers. The slab's free faces can set its gap. The melt's height is fixed by an assumed volume for each oxide, which the added thickness mostly repeats.", "note": "This is one small glass. Its step scatters from glass to glass by 0.6 to 1.2 V, depending on the layer, so only the mean of many is a prediction. A state's shares are as the DFT code divides it among the atoms, and another division would give other shares.", "zero_of_the_shifts": "The blank only adds HfO₂ to HfO₂, which should shift nothing, yet its vacuum step lies 0.26 ± 0.05 V from that of the stack with no layer, for an unknown cause. So the zero of these shifts is unsure by about that much, and those from the blank were mostly more negative than the measured ones.", "threshold_shift_of_all_cells_V": {"mean": -0.307, "standard_error": 0.076, "cells": 122, "mean_from_the_stack_with_no_layer": -0.059}, "r2SCAN": {"vacuum_step_hafnia_less_silica_eV": -1.675, "slab_gap_eV": 2.328, "highest_filled_state_shares": {"Si": 0.05, "O": 0.93, "Hf": 0.0, "Li": 0.02, "Sn": 0.0}, "lowest_empty_state_shares": {"Si": 0.03, "O": 0.56, "Hf": 0.04, "Li": 0.0, "Sn": 0.36}, "threshold_shift_V": -0.3, "largest_force_left_eV_per_angstrom": 0.438, "dopants": {"Li": {"effective_coordination_number": 2.46, "oxygen_bond_angstrom": 1.915, "share_of_its_oxygens_on_Si": 1.0, "share_of_its_oxygens_on_Hf": 0.0}, "Sn": {"effective_coordination_number": 5.06, "oxygen_bond_angstrom": 2.032, "share_of_its_oxygens_on_Si": 0.54, "share_of_its_oxygens_on_Hf": 0.5}}, "Si_O_Si_bridges": 38, "oxygens_on_one_Si": 20, "O_O_bonds": 0}, "structure_from_the_learned_potentials": {"cell_angstrom": [10.5, 10.5, 29.0], "elements": "Si Si O O O Si O Si Si O O Si O O Si O O O O O O Si O O Si Si Si Si O O O Si O O O O Si O Si O O O O O Si O O O Si O O Si O Si O O Si O O O Si O Si O O O O O Si O Si O O O O Hf O Hf O Hf O O Hf O Hf Hf O O Hf O O O Hf O Hf O Hf O O O Hf O Hf O Hf Hf O Hf O O O O O O O O O O O O Hf O O O O Hf Hf O O Hf O O O Hf Hf Hf O Hf O O Hf O O O Li O O O Sn Li O O O O O Sn Sn Sn O O O O Sn O Sn", "tags": "011011000100011110110110101111011001110111111100100100111010000011000100212111112222122221121212211111221112212111212121221212121222212221112211111111111111111111111", "positions_angstrom": [[5.265, 9.789, 6.366], [7.495, 5.808, 9.379], [0.31, 7.697, 13.146], [4.364, 3.748, 6.771], [8.588, 5.431, 10.516], [1.336, 7.207, 12.004], [2.082, 4.79, 7.422], [4.171, 7.804, 8.38], [0.012, 1.104, 7.093], [3.336, 0.312, 15.021], [4.382, 6.175, 8.099], [0.307, 8.926, 6.102], [2.952, 1.602, 7.576], [0.064, 2.869, 14.066], [9.164, 9.727, 11.007], [5.647, 6.87, 19.922], [5.275, 6.857, 12.08], [5.263, 8.869, 7.744], [10.303, 3.911, 11.663], [5.898, 9.362, 11.137], [6.665, 4.502, 8.892], [1.711, 10.105, 11.249], [1.788, 2.919, 9.308], [0.81, 10.486, 6.205], [0.23, 3.243, 15.625], [8.231, 9.89, 6.339], [2.225, 10.036, 14.167], [5.537, 7.834, 10.812], [1.836, 8.509, 11.128], [0.269, 2.134, 16.833], [0.596, 0.721, 8.592], [5.685, 4.854, 14.966], [2.678, 6.501, 12.61], [3.448, 6.298, 5.731], [4.139, 8.991, 5.44], [6.586, 7.026, 9.918], [3.646, 0.936, 16.442], [6.376, 2.963, 11.07], [2.056, 1.378, 8.91], [2.705, 8.505, 14.284], [9.268, 8.53, 9.9], [2.341, 0.1, 12.651], [8.143, 3.228, 13.029], [5.706, 4.028, 13.554], [10.156, 5.002, 10.461], [2.798, 2.273, 16.491], [1.498, 8.148, 5.311], [10.365, 4.466, 8.898], [9.623, 3.866, 13.136], [6.758, 9.815, 5.68], [2.825, 8.132, 7.521], [5.566, 3.642, 9.79], [8.307, 6.558, 8.191], [2.994, 7.885, 5.914], [4.149, 7.956, 9.956], [2.569, 0.414, 10.105], [6.593, 2.923, 12.692], [8.932, 0.849, 6.73], [0.11, 10.422, 11.257], [9.318, 9.075, 5.413], [3.603, 5.219, 6.991], [0.397, 2.699, 6.983], [4.455, 2.186, 7.378], [5.073, 0.924, 6.541], [4.28, 4.364, 10.245], [0.656, 6.215, 10.87], [5.297, 2.321, 8.777], [10.45, 8.149, 7.52], [1.056, 3.74, 8.092], [8.639, 9.036, 12.48], [9.045, 8.014, 8.35], [8.076, 9.159, 7.772], [2.101, 5.528, 23.629], [7.489, 4.195, 18.112], [9.096, 5.528, 23.626], [9.136, 8.085, 18.167], [1.825, 6.962, 19.407], [3.819, 5.834, 19.563], [2.21, 9.661, 20.009], [7.531, 0.483, 19.507], [9.09, 2.718, 23.685], [2.095, 0.277, 23.635], [0.348, 1.569, 23.263], [0.351, 0.316, 21.68], [8.859, 5.909, 15.687], [9.103, 9.406, 22.166], [9.101, 0.279, 23.637], [0.347, 3.042, 21.877], [3.848, 6.817, 23.262], [4.338, 5.971, 14.878], [9.114, 6.991, 19.846], [5.598, 7.967, 23.689], [7.343, 5.66, 19.574], [5.594, 0.277, 23.622], [2.23, 8.483, 18.149], [7.356, 0.31, 21.679], [2.099, 4.155, 22.158], [9.262, 3.911, 16.09], [2.189, 4.465, 20.048], [9.294, 1.581, 19.399], [5.793, 3.005, 17.995], [5.531, 9.677, 19.867], [9.094, 4.153, 22.16], [7.334, 5.564, 21.68], [0.205, 5.65, 19.57], [3.878, 0.759, 19.616], [9.091, 9.614, 20.057], [5.591, 4.157, 22.162], [2.101, 2.719, 23.686], [9.913, 6.308, 17.554], [2.098, 7.97, 23.688], [1.796, 7.46, 16.493], [1.806, 1.617, 19.437], [5.498, 9.06, 16.586], [7.353, 8.288, 21.877], [3.329, 10.399, 17.743], [5.594, 5.525, 23.64], [7.622, 9.617, 17.955], [3.836, 0.308, 21.674], [0.325, 9.346, 18.088], [5.599, 9.399, 22.158], [5.591, 2.718, 23.686], [8.001, 0.341, 10.955], [3.85, 8.284, 21.869], [7.511, 1.657, 17.511], [3.843, 1.568, 23.256], [2.077, 3.169, 18.125], [3.846, 3.032, 21.861], [5.504, 4.42, 19.739], [7.348, 6.817, 23.264], [0.351, 8.288, 21.867], [0.353, 5.565, 21.675], [7.341, 3.038, 21.867], [0.374, 0.236, 19.61], [0.351, 6.821, 23.258], [2.1, 9.405, 22.16], [3.853, 5.561, 21.678], [5.803, 8.273, 18.384], [3.986, 7.439, 18.142], [0.271, 4.015, 18.45], [7.344, 1.571, 23.258], [9.104, 7.967, 23.689], [6.977, 5.784, 15.16], [9.006, 4.446, 20.127], [3.79, 5.453, 11.511], [5.244, 1.302, 16.592], [5.896, 1.604, 19.612], [7.329, 7.004, 17.944], [4.265, 7.648, 13.562], [6.483, 0.833, 9.978], [3.937, 2.55, 18.741], [5.659, 9.034, 13.915], [0.704, 10.183, 14.719], [6.166, 1.439, 13.176], [3.261, 4.922, 17.767], [9.724, 9.001, 14.213], [6.778, 10.49, 16.186], [2.71, 5.822, 16.109], [9.09, 7.952, 15.758], [1.378, 4.393, 15.846], [8.025, 10.364, 14.628], [9.56, 5.298, 13.928], [6.849, 10.131, 12.752], [5.382, 3.993, 16.266], [9.116, 2.993, 17.953]]}, "structure_after_r2SCAN": {"cell_angstrom": [10.5, 10.5, 29.0], "elements": "Si Si O O O Si O Si Si O O Si O O Si O O O O O O Si O O Si Si Si Si O O O Si O O O O Si O Si O O O O O Si O O O Si O O Si O Si O O Si O O O Si O Si O O O O O Si O Si O O O O Hf O Hf O Hf O O Hf O Hf Hf O O Hf O O O Hf O Hf O Hf O O O Hf O Hf O Hf Hf O Hf O O O O O O O O O O O O Hf O O O O Hf Hf O O Hf O O O Hf Hf Hf O Hf O O Hf O O O Li O O O Sn Li O O O O O Sn Sn Sn O O O O Sn O Sn", "tags": "011011000100011110110110101111011001110111111100100100111010000011000100212111112222122221121212211111221112212111212121221212121222212221112211111111111111111111111", "positions_angstrom": [[5.265, 9.789, 6.366], [7.508, 5.799, 9.384], [0.412, 7.636, 13.055], [4.364, 3.748, 6.771], [8.594, 5.408, 10.521], [1.408, 7.106, 11.894], [2.082, 4.79, 7.422], [4.171, 7.804, 8.38], [0.012, 1.104, 7.093], [3.451, 0.074, 14.741], [4.382, 6.175, 8.099], [0.307, 8.926, 6.102], [2.952, 1.602, 7.576], [-0.127, 2.567, 13.959], [9.269, 9.683, 10.959], [5.447, 6.519, 19.618], [5.366, 6.896, 12.211], [5.263, 8.869, 7.744], [10.196, 3.717, 11.596], [5.95, 9.318, 11.114], [6.665, 4.502, 8.892], [1.757, 9.903, 11.096], [1.784, 2.914, 9.314], [0.81, 10.486, 6.205], [0.052, 2.876, 15.533], [8.231, 9.89, 6.339], [2.25, 9.721, 14.087], [5.539, 7.795, 10.858], [1.714, 8.324, 10.818], [0.116, 1.79, 16.75], [0.596, 0.721, 8.592], [5.53, 4.517, 14.847], [2.788, 6.549, 12.538], [3.448, 6.298, 5.731], [4.139, 8.991, 5.44], [6.581, 6.965, 9.977], [3.65, 0.548, 16.246], [6.399, 2.854, 10.96], [2.056, 1.378, 8.91], [2.751, 8.237, 14.524], [9.313, 8.48, 9.882], [2.454, -0.404, 12.532], [8.016, 3.183, 12.997], [5.505, 3.86, 13.349], [10.134, 4.895, 10.47], [2.709, 1.812, 16.299], [1.498, 8.148, 5.311], [10.365, 4.466, 8.898], [9.542, 3.684, 13.077], [6.758, 9.815, 5.68], [2.825, 8.132, 7.521], [5.56, 3.647, 9.765], [8.307, 6.558, 8.191], [2.994, 7.885, 5.914], [4.177, 7.929, 9.97], [2.594, 0.354, 10.053], [6.512, 2.815, 12.587], [8.932, 0.849, 6.73], [0.2, 10.375, 11.214], [9.318, 9.075, 5.413], [3.603, 5.219, 6.991], [0.397, 2.699, 6.983], [4.455, 2.186, 7.378], [5.073, 0.924, 6.541], [4.3, 4.368, 10.278], [0.713, 5.991, 10.928], [5.297, 2.321, 8.777], [10.45, 8.149, 7.52], [1.056, 3.74, 8.092], [8.721, 8.953, 12.379], [9.045, 8.014, 8.35], [8.076, 9.159, 7.772], [1.939, 5.103, 23.36], [7.293, 4.107, 17.784], [8.935, 5.102, 23.356], [8.91, 7.854, 17.995], [1.694, 6.595, 19.218], [3.616, 5.446, 19.321], [2.04, 9.252, 19.742], [7.344, 0.184, 19.208], [8.928, 2.293, 23.416], [1.934, -0.148, 23.366], [0.186, 1.144, 22.994], [0.19, -0.11, 21.41], [8.69, 5.599, 15.624], [8.941, 8.982, 21.896], [8.94, -0.146, 23.368], [0.185, 2.617, 21.608], [3.687, 6.392, 22.992], [4.213, 5.638, 14.802], [8.923, 6.627, 19.666], [5.436, 7.542, 23.419], [7.173, 5.387, 19.331], [5.432, -0.148, 23.352], [2.036, 8.118, 17.9], [7.194, -0.115, 21.41], [1.938, 3.73, 21.888], [9.142, 3.617, 16.012], [2.082, 4.059, 19.807], [9.202, 1.23, 19.296], [5.701, 2.706, 17.863], [5.338, 9.285, 19.585], [8.932, 3.728, 21.89], [7.173, 5.139, 21.41], [0.06, 5.379, 19.328], [3.751, 0.366, 19.381], [8.873, 9.216, 19.711], [5.43, 3.732, 21.892], [1.939, 2.294, 23.417], [9.725, 6.041, 17.423], [1.937, 7.544, 23.418], [1.473, 6.983, 16.341], [1.695, 1.216, 19.19], [5.31, 8.143, 16.069], [7.191, 7.863, 21.607], [3.284, 9.93, 17.479], [5.432, 5.1, 23.37], [7.285, 9.347, 17.573], [3.675, -0.117, 21.405], [0.162, 9.011, 17.817], [5.437, 8.974, 21.889], [5.429, 2.292, 23.417], [8.116, 0.32, 10.888], [3.688, 7.859, 21.599], [7.411, 1.571, 17.646], [3.682, 1.143, 22.986], [1.953, 2.771, 17.875], [3.684, 2.607, 21.591], [5.376, 4.034, 19.556], [7.186, 6.392, 22.994], [0.19, 7.863, 21.597], [0.191, 5.14, 21.405], [7.179, 2.612, 21.597], [0.219, -0.098, 19.344], [0.19, 6.396, 22.988], [1.938, 8.98, 21.89], [3.691, 5.136, 21.408], [5.544, 7.894, 18.098], [3.752, 7.035, 17.877], [0.206, 3.761, 18.224], [7.182, 1.146, 22.988], [8.942, 7.542, 23.42], [6.814, 5.458, 15.037], [8.823, 3.999, 19.797], [3.927, 5.324, 11.694], [5.282, 0.704, 16.454], [5.691, 1.231, 19.504], [7.172, 6.769, 17.748], [4.374, 7.517, 13.788], [6.699, 1.103, 9.895], [3.823, 2.138, 18.465], [5.755, 9.091, 13.831], [0.746, 9.966, 14.643], [6.154, 1.322, 13.059], [3.176, 4.519, 17.529], [9.733, 8.798, 14.158], [6.444, 9.715, 15.645], [2.524, 5.45, 15.921], [8.923, 7.683, 15.586], [1.314, 3.915, 15.715], [8.063, 10.152, 14.544], [9.56, 5.099, 13.905], [6.998, 10.125, 12.588], [5.249, 3.501, 16.029], [8.964, 2.817, 17.976]]}, "run_times": ["melt and quench of 2 cells with the learned potential PET-MAD, 64 runs (165 atoms): 2,043 to 7,352 s each on 4 vCPUs (AMD EPYC, Intel Xeon).", "r²SCAN relaxation, 126 runs (165 atoms): 115 to 735 s each on 16 vCPUs (AMD EPYC, Intel Xeon).", "HSE06 single point, 3 runs (165 atoms): 440 to 572 s each on 16 vCPUs (AMD EPYC)."]}